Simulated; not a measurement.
{"formula": "ScZr2Rh2", "space_group": "Cmcm", "property": "orbital make-up of the electronic states", "method": {"name": "r²SCAN, with Löwdin's projections of the states", "program": "our DFT code", "known_error": "In our tests on 61 crystals, our DFT code and VASP agreed within 0.05 eV on a centre and 1 point on a share nine times in ten, but another choice of orbitals often changes a share by 10 to 60% of itself, and typically moves a centre by 0.1 eV, or by 0.3 for an early metal's d and 0.7 for a metal's p."}, "notes": ["Our DFT code projects the states on free atoms' orbitals, made orthogonal by Löwdin's method, and our own script averages over energy, so counts and shares are approximate.", "A shell's centre is the mean energy of the middle 80% of its filled states, over all its element's atoms, and its marks are the means around their 10% and 90% points. Its count includes its share of the bonds, so a formally empty shell has one too.", "Energies are from the Fermi level, and states are counted down to −12 eV, or −17 for Sc 3d and Zr 4d. A shell may have gaps between its marks, so its centre is a mean and needn't be a level. Weight in a distant band can pull a mark far out, and the centre too.", "Densities of states are of both spins, and are converged to about 5%, except beside narrow peaks and in dips. Those at the Fermi level are averaged over about 0.1 eV, so beside a steep edge they take in its tail.", "The rest of the states lies in shells that aren't named, such as most elements' outer s, or in no orbital, as between the atoms. Most metals' empty p shells aren't projected on, so their neighbours' counts and shares take in part of that weight.", "The d shell of Sc is wide enough to take in part of the neighbours' states, so its weight in the filled states and at the Fermi level can be too high."], "caution": "The crystal's structure or ground state is in some doubt; see the notes after the results.", "structure": {"cell": {"a": 3.38, "b": 23.328, "c": 4.644}, "sites": [["Sc", "4c", 0, 0.1435, 0.25], ["Zr", "4c", 0, 0.7583, 0.25], ["Zr", "4c", 0, 0.9504, 0.25], ["Rh", "4c", 0, 0.3572, 0.25], ["Rh", "4c", 0, 0.5458, 0.25]], "relaxed_in": "r²SCAN", "starting_structure": "a calculated one from the Alexandria database"}, "values": {"filled_shells": {"Sc 3d": {"electrons_per_atom": 1.7, "centre_eV": -2.24, "lower_mark_eV": -4.0, "upper_mark_eV": -0.4}, "Zr 4d": {"electrons_per_atom": 3.0, "centre_eV": -2.36, "lower_mark_eV": -4.4, "upper_mark_eV": -0.4}, "Rh 4d": {"electrons_per_atom": 8.3, "centre_eV": -3.11, "lower_mark_eV": -4.3, "upper_mark_eV": -1.8}}, "states_at_the_fermi_level_per_eV_per_atom": 0.57, "mean_states_per_eV_per_atom_in_ranges_from_the_fermi_level": {"−1.5 to 0 eV": 0.59, "−0.3 to 0 eV": 0.51, "0 to 0.3 eV": 0.76, "0 to 1.5 eV": 1.12}, "shares_at_the_fermi_level_percent": {"Zr 4d": 46, "Rh 4d": 23, "Sc 3d": 15, "the rest": 16}, "states_at_the_fermi_level_per_eV_per_atom_of_its_element": {"Sc 3d": 0.43, "Zr 4d": 0.66, "Rh 4d": 0.33}}, "ground_state": {"method": "r²SCAN", "program": "our DFT code", "energy_above_hull_meV_per_atom": 65, "magnetic_order": "ferromagnetic", "kind_of_order_is_decided_in_this_method": false}, "notes_on_the_results": {"notes": ["Within 1.5 eV of the Fermi level the density of states, per eV and atom and averaged over about 0.1 eV, is highest (1.44) at the upper end of that range. Within 1.5 eV of the Fermi level it is lowest (0.49) at −0.15 eV.", "The remaining notes are on the crystal's structure and ground state.", "The magnetic order is undecided, since the lowest states are too close to rank with confidence. DFT often gives a metal weak moments that the real one lacks, so this one's may not be real."]}, "run_times": {"this_property": ["Our DFT code, r²SCAN single point with density of states (10 atoms, 968 k-points, 5,600-point k-mesh for the density of states, spin-polarised): 1.7 min on 16 vCPUs (AMD EPYC)."]}}